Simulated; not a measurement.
{"formula": "CaCdPb", "space_group": "P-62m", "property": "orbital make-up of the electronic states", "method": {"name": "r²SCAN, with Löwdin's projections of the states", "program": "our DFT code", "known_error": "In our tests on 61 crystals, our DFT code and VASP agreed within 0.05 eV on a centre and 1 point on a share nine times in ten, but another choice of orbitals often changes a share by 10 to 60% of itself, and typically moves a centre by 0.1 eV, or by 0.3 for an early metal's d and 0.7 for a metal's p."}, "notes": ["Our DFT code projects the states on free atoms' orbitals, made orthogonal by Löwdin's method, and our own script averages over energy, so counts and shares are approximate.", "A shell's centre is the mean energy of the middle 80% of its filled states, over all its element's atoms, and its marks are the means around their 10% and 90% points. Its count includes its share of the bonds, so a formally empty shell has one too.", "In our tests against measurement (in arXiv:1505.05245 and arXiv:2007.11150), r²SCAN put the d states of Zn and Cd 1.6 to 3.2 eV too high.", "Energies are from the Fermi level, and states are counted down to −17 eV. A shell may have gaps between its marks, so its centre is a mean and needn't be a level. Weight in a distant band can pull a mark far out, and the centre too.", "Densities of states are of both spins, and are converged to about 5%, except beside narrow peaks and in dips. Those at the Fermi level are averaged over about 0.1 eV, so beside a steep edge they take in its tail.", "The empty d shell of Ca is projected on for the shares, and not for the counts.", "The d shell of Ca is wide enough to take in part of the neighbours' states, so its weight at the Fermi level can be too high.", "These states are calculated without spin–orbit coupling, which would split Pb 6p.", "The remaining notes are on the crystal's structure and ground state.", "A real form can lie above another if it is made at high pressure or temperature. DFT can also misrank two forms, as r²SCAN puts rutile above anatase, and hcp Co above bcc."], "caution": "Some of these results are doubtful; see the notes after them.", "values": {"filled_shells": {"Cd 4d": {"electrons_per_atom": 10.0, "centre_eV": -9.46, "lower_mark_eV": -9.9, "upper_mark_eV": -9.1}, "Pb 6s": {"electrons_per_atom": 1.8, "centre_eV": -8.99, "lower_mark_eV": -10.3, "upper_mark_eV": -5.3}, "Pb 6p": {"electrons_per_atom": 4.2, "centre_eV": -2.15, "lower_mark_eV": -4.6, "upper_mark_eV": -0.8}}, "states_at_the_fermi_level_per_eV_per_atom": 0.18, "mean_states_per_eV_per_atom_in_ranges_from_the_fermi_level": {"−1.5 to 0 eV": 0.44, "−0.3 to 0 eV": 0.12, "0 to 0.3 eV": 0.2, "0 to 1.5 eV": 0.41}, "shares_at_the_fermi_level_percent": {"Pb 6p": 36, "Ca 3d": 17, "Pb 6s": 5, "Cd 4d": 1, "the rest": 41}, "states_at_the_fermi_level_per_eV_per_atom_of_its_element": {"Ca 3d": 0.092, "Cd 4d": 0.005, "Pb 6s": 0.026, "Pb 6p": 0.2}}, "structure": {"cell": {"a": 7.795, "c": 4.746}, "sites": [["Ca", "3f", 0.4253, 0, 0], ["Cd", "3g", 0.7493, 0, 0.5], ["Pb", "1a", 0, 0, 0], ["Pb", "2d", "1/3", "2/3", 0.5]], "relaxed_in": "r²SCAN", "starting_structure": "a calculated one from the Materials Project"}, "ground_state": {"method": "r²SCAN", "program": "our DFT code", "energy_above_hull_meV_per_atom": 8, "magnetic_order": "none"}, "notes_on_the_results": {"notes": ["Within 1.5 eV of the Fermi level the density of states, per eV and atom and averaged over about 0.1 eV, is highest (0.77) at −1.35 eV. It stays above half of that from −2.33 to −0.58 eV, which reaches beyond those 1.5 eV. Within 1.5 eV of the Fermi level it is lowest (0.10) at −0.20 eV.", "The rest of the states lies in shells that aren't named, such as most elements' outer s, or in no orbital, as between the atoms. At the Fermi level it is so large that the named shells are a poor description. Most metals' empty p shells aren't projected on, so their neighbours' counts and shares take in part of that weight.", "The remaining notes are on the crystal's structure and ground state.", "The crystal lies 8 meV per atom above another structure of this formula, one from our own calculations in space group P6_3mc."]}, "run_times": {"this_property": ["Our DFT code, r²SCAN single point with density of states, 2 runs (9 atoms, 288 k-points, 1,400-point k-mesh for the density of states): 26 to 29 s each on 16 vCPUs (AMD EPYC).", "Of these, the runs added for the analysis of the shells (methods run: r²SCAN) used 6.9 vCPU-minutes.", "Of these, the runs added for the analysis of the Fermi level (methods run: r²SCAN) used 7.7 vCPU-minutes.", "A calculation may also rest on runs that weren't added for it."]}}